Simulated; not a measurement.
{"formula": "Ta2Ni3Pt2", "space_group": "C2/m", "property": "Bader charges", "method": {"name": "r²SCAN, with Bader's analysis of the density", "program": "our DFT code", "known_error": "In our tests on over 100 crystals, our DFT code's and VASP's mean charges of an element differed by 0.01 e in the median, and by about 0.3 e at most, in perchlorates, where our DFT code's match a calculation with all the electrons."}, "notes": ["Sites are numbered by element in the order of the structure's list, and are given only where an element's atoms differ by 0.05 e or more.", "A Bader charge is not an oxidation state: in a salt it's usually smaller, and in an alloy it also counts how the atoms share the space.", "Our own script averages the atoms' charges, and gives any maximum of the density on a bond between two like atoms of a non-metal or metalloid to those atoms.", "Electrons between the atoms, as in an electride, count as an atom's unless the density has a maximum there.", "The values leave out spin–orbit coupling."], "structure": {"cell": {"a": 8.689, "b": 3.639, "c": 6.151, "beta": 96.31}, "sites": [["Ta", "4i", 0.42, 0, 0.2613], ["Ni", "2a", 0, 0, 0], ["Ni", "4i", 0.2889, 0, 0.8782], ["Pt", "4i", 0.1377, 0, 0.4091]], "relaxed_in": "r²SCAN", "starting_structure": "a calculated one from the Alexandria database"}, "values": {"mean_charges_e": {"Ta": 1.55, "Ni": -0.32, "Pt": -1.08}, "charges_of_unlike_sites_e": {"Ni1": -0.36, "Ni2": -0.3}, "mean_basin_volumes_Å3": {"Ta": 12.4, "Ni": 11.8, "Pt": 18.2}}, "ground_state": {"method": "r²SCAN", "program": "our DFT code", "energy_above_hull_meV_per_atom": 23, "magnetic_order": "none"}, "run_times": {"this_property": ["Our DFT code, r²SCAN single point with Bader charges (7 atoms, 960 k-points): 18 s on 16 vCPUs (AMD EPYC)."]}}